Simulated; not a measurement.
{"formula": "Ca2HoUO6", "space_group": "R3", "property": "refractive index and optical absorption", "method": {"name": "r²SCAN+U by independent particles, moved to HSE06's gap, without excitons, local fields, phonons or spin–orbit coupling", "program": "our DFT code", "known_error": "We have no test on magnets or with 4f electrons held in the core, and in our tests on 54 other crystals with direct gaps over 1.2 eV, it missed the refractive index measured below the gap by 3% on average."}, "notes": ["Spin–orbit coupling, which is left out, splits a partly filled f shell, and may change the gap and this spectrum markedly.", "The onsets share the error of HSE06's gap. We have no test on such magnets, and in our tests on four magnetic dioxides of actinides HSE06 missed the measured gap by 0.3 eV on average.", "Coordinates of k are in the reciprocal axes of the conventional cell.", "The remaining notes are on the crystal's structure and ground state.", "Ho is calculated as trivalent, with its 4f electrons held in the core, so their moment and levels are left out. Its PAW file is pslibrary's, regenerated with an added f projector that was set by agreement with VASP.", "The ground state's moments on uranium are the spins alone, without the orbital moments that spin–orbit coupling brings. The real moments on uranium, and their order, may be quite different, or they may vanish.", "The ground state's band edges weren't searched for again with spin–orbit coupling, so its gap with that may be too wide. VASP's runs for spin–orbit coupling didn't start from the ground state's filling of the orbitals, and with a U they may have ended in others.", "In our tests on UO₂, CeO₂ and CeF₃, the gap in r²SCAN+U was about 1 to 3 eV too narrow (against the measured gaps in Chen and Kaltsoyannis, J. Phys. Chem. C 126, 11426, 2022; Lukens et al., Chemical Science, 2023; and Itoh et al., Journal of Luminescence, 2009).", "With spin–orbit coupling a gap in r²SCAN+U is usually too narrow, so it needn't be nearer the real one than the gap without.", "The ground state's values with spin–orbit coupling are our DFT code's without it, plus the changes that VASP finds in r²SCAN+U, since our DFT code can't add it with our PAW files that hold 4f electrons in the core.", "r²SCAN+U can choose the wrong magnetic order, or give one to a crystal that really has none."], "caution": "The crystal's structure or ground state is in some doubt; see the notes after the results.", "values": {"refractive_index_at_long_wavelengths": 1.93, "electronic_permittivity": 3.72, "refractive_index_at_589_nm": 1.96, "refractive_index_at_589_nm_by_polarisation": {"across c": 1.97, "along c": 1.95}, "birefringence_at_long_wavelengths": 0.016, "birefringence_at_589_nm": 0.016, "abbe_number": 37, "onset_of_direct_absorption_at_1_per_μm_eV": 4.29, "onset_above_band_gap_eV": 0.23, "onset_of_direct_absorption_at_10_per_μm_eV": 5.7, "direct_absorption_at_589_nm_per_μm": 0, "efficiency_of_an_ideal_solar_cell_0.5_μm_thick_by_direct_absorption_percent": 0.0}, "structure": {"cell": {"a": 5.817, "c": 14.93}, "sites": [["Ca", "3a", 0, 0, 0], ["Ca", "3a", 0, 0, 0.4966], ["Ho", "3a", 0, 0, 0.2188], ["U", "3a", 0, 0, 0.7148], ["O", "9b", 0.0578, 0.3494, 0.7845], ["O", "9b", 0.0637, 0.6982, 0.2879]], "relaxed_in": "r²SCAN+U (U = 1 eV on uranium)", "starting_structure": "a calculated one from the Alexandria database"}, "ground_state": {"method": "r²SCAN+U", "program": "our DFT code", "energy_above_hull_meV_per_atom": 2, "magnetic_order_without_4f_moments": "ferromagnetic", "kind_of_order_is_decided_in_this_method": false}, "notes_on_the_results": {"notes": ["Every transition is moved up by 1.29 eV, which makes the least direct gap 4.06 eV, as in HSE06. That is also its band gap.", "The transition across r²SCAN+U's least direct gap, at a point near k = (0, 0, 1.18), is forbidden or nearly so: its Kane energy 2|p|²/m is under 0.01 eV. The first transition at that point whose mean Kane energy is 1 eV or more lies 2.74 eV higher.", "The polarisations' onsets lie close together: their spread, from where one reaches 1 per μm to where all do, is 0.06 eV.", "Up to 11 eV, the mean ε₂, smoothed by 0.1 eV, has peaks of 3.8 at 6.2 eV and 5.0 at 8.7 eV.", "In a magnet one shift for all transitions is crude, and those within an ion's own shell, which colour many such crystals, are missing. With uranium, spin–orbit coupling could lower the edge by anything from almost nothing to about 1.2 eV, and no value from this spectrum is corrected for that. If p, d or f levels of uranium form a band edge, spin–orbit coupling mixes them, which can brighten a weak or forbidden transition, though not one that parity forbids. The 4f electrons of Ho are held in the core, so every transition from or to them is missing, and the real crystal can absorb light below these onsets. r²SCAN+U misplaces the f levels of uranium, so the transitions from or to them are unreliable.", "The remaining notes are on the crystal's structure and ground state.", "The magnetic order is undecided, since the lowest states are too close to rank with confidence.", "The gap depends on the order: in r²SCAN+U and on the same k-points, another state, with opposed spins and no net moment, has a gap that is 0.09 eV wider."]}, "run_times": {"this_property": ["Our DFT code, HSE06 single point with band energies, 2 runs (10 atoms, 4×4×4 k-mesh, bands at 3 k-points, spin-polarised): 87 s to 1.8 min each on 16 vCPUs (Intel Xeon).", "Our DFT code, PBEsol+U single point, 2 runs (10 atoms, 16 k-points, spin-polarised): 10 to 12 s each on 4 vCPUs (Intel Xeon).", "Our DFT code, PBEsol+U search for the lowest filling of the orbitals (10 atoms, 16 k-points, spin-polarised, light settings): 11 s on 4 vCPUs (Intel Xeon).", "Our DFT code, r²SCAN+U single point with independent-particle optics, 2 runs (10 atoms, 392 k-points, spin-polarised): 60 s (1 k-point for the optics, 44 empty bands) and 3.9 min (59 empty bands, k·p interpolation between the k-points) on 16 vCPUs (Intel Xeon).", "Together these used 2.2 vCPU-hours."]}}